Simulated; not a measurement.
{"formula": "LuMnO3", "space_group": "P6_3cm", "property": "the elastic constants, and the bulk, shear and Young's moduli", "method": {"name": "small strains, starting from the crystal as relaxed in AM05", "program": "VASP 6.6.1", "run_in": "AM05", "as_run": ["VASP strained the relaxed crystal, in AM05."], "in_general": "The cell is strained slightly along each independent direction, its atoms are relaxed, and the elastic constants are read from the stresses, in the ground state's own method and magnetic order. The moduli are Hill's means for a dense polycrystal at 0 K. They say how a perfect crystal gives at first, and nothing of when it yields or breaks. Our DFT code, VASP or ABINIT gives the forces and stresses, and our own scripts fit the constants to them. Outside our DFT code they also relax the atoms, and they correct VASP's stress for its cutoff."}, "notes": ["VASP strained the relaxed crystal, in AM05."], "structure": {"cell": {"a": 5.972, "c": 11.385}, "sites": [["Lu", "2a", 0, 0, 0], ["Lu", "4b", "1/3", "2/3", 0.0499], ["Mn", "6c", 0.3338, 0, 0.2786], ["O", "2a", 0, 0, 0.3026], ["O", "4b", "1/3", "2/3", 0.2579], ["O", "6c", 0.3028, 0, 0.115], ["O", "6c", 0.3629, 0, 0.4418]], "relaxed_in": "AM05", "starting_structure": "a measured one from the Crystallography Open Database"}, "values": {"bulk_modulus_in_GPa": 168, "shear_modulus_in_GPa": 76, "Young's_modulus_in_GPa": 198}, "notes_on_the_results": {"notes": ["Elastic constants in GPa (atoms relaxed under strains of about 1%, x along a and y in the plane of a and b, averaged over magnetic domains): C₁₁ = 228, C₁₂ = 115, C₁₃ = 128, C₃₃ = 350, C₄₄ = 95.8.", "A polycrystal, by Hill's mean: bulk modulus 168 GPa, shear modulus 76.1 GPa, Young's modulus 198 GPa, Poisson's ratio 0.30."], "on_the_method": {"caveats": ["Its ground state is ferrimagnetic by opposed spins, unequal in size or number, on sites that are all alike in the starting structure."]}}, "run_times": {"this_calculation": ["The learned potential PET-OMat, finite-difference Hessian to precondition DFT's relaxation, 7 runs (30 atoms): 15 to 19 s each on 4 vCPUs (AMD EPYC), summing to 2.1 min.", "VASP, AM05 relaxation in a fixed cell for the elastic constants, 7 runs (30 atoms, 180 k-points, spin-polarised): from 35 min (2 steps) to 2.4 h (7 steps) on 32 vCPUs, summing to 11 h.", "Together these used 347 vCPU-hours."]}}